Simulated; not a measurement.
{"series": "Hyperfine couplings: single H atoms in oxygen vacancies in amorphous In–Ga–Zn oxides with In:Ga = 5:1", "what_changes": "Zn's share of the cations, and the rate of cooling where the members' names differ in it", "about": "These values are gathered from the members' own records, and the series may have further members that aren't given here. A pair of members is compared in the methods that have both. The methods disagree on it if two put it in opposite orders, each by more than any stated margin, and it's otherwise too close to tell if one is within that margin. Signs are counted likewise. A percentage is null where the mean size is within the margin. Agreement between methods doesn't show that they're right.", "quantities": [{"quantity": "the mean over a film of the standard deviation of the whole ESR pattern at charge 0 (with one electron trapped on metals), in mT", "methods_and_checks": ["Plane-wave PAW DFT in VASP 6.6.1, with the potentials In_d, Ga_d_GW, Zn, O and H, at 450 eV, in a periodic amorphous cell of about 72 metal atoms, made self-consistent at the one k-point (¼, ¼, ¼). Each run begins with a rough one in PBEsol, which in a charged cell gives a BRMIX warning, as it starts from neutral atoms. Every run is a single point at a structure that r²SCAN relaxed in our DFT code, in a cell that a learned potential had quenched. A defect's structure is a minimum from a search about one site. It needn't be the lowest there, nor its charge the stable one. The cell has one defect for about 100 O, and a uniform background cancels any charge. Its O are matched to the perfect film's by the least movement, which also names any vacant site, and a distance from the defect is from the nearest of that site and its H. r²SCAN and LAK are meta-GGAs, and HSE06 is a screened hybrid. A hyperfine coupling, as ESR or ENDOR sees it, is between the cell's one unpaired electron and a nucleus, with the atoms at rest, scalar relativity and no spin–orbit coupling. It has an isotropic (Fermi contact) part and a dipolar one, and its principal values include both. The core's polarisation is included for O, and left out for the metals. The nuclear g-factors are 5.586 for ¹H, −0.758 for ¹⁷O, 1.231 for ¹¹⁵In, 1.344 for ⁶⁹Ga and 0.350 for ⁶⁷Zn, from PySCF's table. An atom's spin is that within its own sphere, so the atoms' spins add up to less than one, and H's small sphere holds only about 37% of a neutral H atom's. The spread is the share of the atoms over which the spin lies, by the participation ratio of their spins' sizes. The pattern's standard deviation is that in field of all the ESR lines together, resolved splittings included, from the couplings of all the cell's In, Ga and H, taken as those isotopes, over all directions, at a g of 2 and in a much greater field. It isn't one line's width, and where one nucleus gives most of it, ESR may see separate lines. In, Ga and Zn count as bonded to O within 2.65, 2.35 and 2.5 Å, and to H within 2.45, 2.2 and 2.25, and H to O within 1.3. Such a form is almost never the stable one, and many sites have none. Of about 2,100, 99% lay over the mean of the two neighbouring charges in HSE06, and a neutral H atom by 1.7 to 3.2 eV. In eight small radicals in r²SCAN, each element's largest principal values were on average within 3% of those of PySCF with all electrons. In another, whose spin lies in a p orbital of O, r²SCAN's isotropic part there was 50% too large, and HSE06's 4%. At a Zn with spin in its d shell, the core's term that is left out can exceed the isotropic coupling. In six defects' cells in r²SCAN, four k-points moved the largest isotropic coupling by at most 3%, though in three the gap closed, so a larger cell, which wasn't tried, might not hold the electron so. LAK's and HSE06's values are at r²SCAN's structure, and would differ at their own. No second code has repeated a film. Against the largest principal values at ten nuclei, of interstitial Zn in ZnSe, H in CaF₂, muonium in MgO and the radicals ZnH, GaO and InO, HSE06's median miss was 5%, with eight within 30%, which passes our bars of 15% and three quarters. r²SCAN's was 5%, and LAK's 6%. But the only Ga and In among them, in GaO and InO, were 46 and 68% too small in HSE06, 30 and 44% in r²SCAN, and 10 and 12% in LAK. We found no measured coupling of a vacancy, or in a film. Sites with no such form, which can be most of them, give no value. Two sites that lead to one form count once, and a quantity is over those that have it in all its methods. The methods share their atoms, so they can agree on a difference that is only the sample's scatter."], "members": [{"member": "In:Ga:Zn = 5:1:3, cooled at 10 K/ps", "note": "Over 5 values, with a standard error of about 82.0. In 2, the form lies over another that a wider search found at its site. In 3, the form is shallow in r²SCAN, and may ionise in a larger cell. In 1, the form relaxes to another structure in HSE06. In 1, the form relaxes to another structure in HSE06, and ionises.", "r²SCAN": 292.3, "LAK": 300.2, "HSE06": 311.2}, {"member": "In:Ga:Zn = 5:1:6, cooled at 10 K/ps", "note": "Over 14 values, with a standard error of about 58.3. In 12, the form is shallow in r²SCAN, and may ionise in a larger cell. In 2, the form is a separate and much higher structure. In 4, the form lies over another that a wider search found at its site. In 1, the form relaxes to another structure in HSE06.", "r²SCAN": 278.0, "LAK": 289.9, "HSE06": 296.9}], "agreement": {"margin": 115.9, "all methods": {"on_each_member's_sign": {"agree": 2, "disagree": 0}, "on_each_pair's_order": {"agree": 0, "disagree": 0, "too_close_to_tell": 1}}, "LAK against r²SCAN": {"on_each_member's_sign": {"agree": 2, "disagree": 0}, "on_each_pair's_order": {"agree": 0, "disagree": 0, "too_close_to_tell": 1}, "mean_difference": 9.9, "mean_absolute_difference_as_percent_of_the_mean_size": 3.5, "mean_absolute_difference_in_changes_between_members_as_percent_of_their_mean_size": null}, "HSE06 against r²SCAN": {"on_each_member's_sign": {"agree": 2, "disagree": 0}, "on_each_pair's_order": {"agree": 0, "disagree": 0, "too_close_to_tell": 1}, "mean_difference": 18.9, "mean_absolute_difference_as_percent_of_the_mean_size": 6.6, "mean_absolute_difference_in_changes_between_members_as_percent_of_their_mean_size": null}}}, {"quantity": "the mean over a film of ¹H's isotropic coupling at an H that isn't a hydroxyl's at charge 0 (with one electron trapped on metals), in MHz", "methods_and_checks": ["Plane-wave PAW DFT in VASP 6.6.1, with the potentials In_d, Ga_d_GW, Zn, O and H, at 450 eV, in a periodic amorphous cell of about 72 metal atoms, made self-consistent at the one k-point (¼, ¼, ¼). Each run begins with a rough one in PBEsol, which in a charged cell gives a BRMIX warning, as it starts from neutral atoms. Every run is a single point at a structure that r²SCAN relaxed in our DFT code, in a cell that a learned potential had quenched. A defect's structure is a minimum from a search about one site. It needn't be the lowest there, nor its charge the stable one. The cell has one defect for about 100 O, and a uniform background cancels any charge. Its O are matched to the perfect film's by the least movement, which also names any vacant site, and a distance from the defect is from the nearest of that site and its H. r²SCAN and LAK are meta-GGAs, and HSE06 is a screened hybrid. A hyperfine coupling, as ESR or ENDOR sees it, is between the cell's one unpaired electron and a nucleus, with the atoms at rest, scalar relativity and no spin–orbit coupling. It has an isotropic (Fermi contact) part and a dipolar one, and its principal values include both. The core's polarisation is included for O, and left out for the metals. The nuclear g-factors are 5.586 for ¹H, −0.758 for ¹⁷O, 1.231 for ¹¹⁵In, 1.344 for ⁶⁹Ga and 0.350 for ⁶⁷Zn, from PySCF's table. An atom's spin is that within its own sphere, so the atoms' spins add up to less than one, and H's small sphere holds only about 37% of a neutral H atom's. The spread is the share of the atoms over which the spin lies, by the participation ratio of their spins' sizes. The pattern's standard deviation is that in field of all the ESR lines together, resolved splittings included, from the couplings of all the cell's In, Ga and H, taken as those isotopes, over all directions, at a g of 2 and in a much greater field. It isn't one line's width, and where one nucleus gives most of it, ESR may see separate lines. In, Ga and Zn count as bonded to O within 2.65, 2.35 and 2.5 Å, and to H within 2.45, 2.2 and 2.25, and H to O within 1.3. Such a form is almost never the stable one, and many sites have none. Of about 2,100, 99% lay over the mean of the two neighbouring charges in HSE06, and a neutral H atom by 1.7 to 3.2 eV. In eight small radicals in r²SCAN, each element's largest principal values were on average within 3% of those of PySCF with all electrons. In another, whose spin lies in a p orbital of O, r²SCAN's isotropic part there was 50% too large, and HSE06's 4%. At a Zn with spin in its d shell, the core's term that is left out can exceed the isotropic coupling. In six defects' cells in r²SCAN, four k-points moved the largest isotropic coupling by at most 3%, though in three the gap closed, so a larger cell, which wasn't tried, might not hold the electron so. LAK's and HSE06's values are at r²SCAN's structure, and would differ at their own. No second code has repeated a film. Against the largest principal values at ten nuclei, of interstitial Zn in ZnSe, H in CaF₂, muonium in MgO and the radicals ZnH, GaO and InO, HSE06's median miss was 5%, with eight within 30%, which passes our bars of 15% and three quarters. r²SCAN's was 5%, and LAK's 6%. But the only Ga and In among them, in GaO and InO, were 46 and 68% too small in HSE06, 30 and 44% in r²SCAN, and 10 and 12% in LAK. We found no measured coupling of a vacancy, or in a film. Sites with no such form, which can be most of them, give no value. Two sites that lead to one form count once, and a quantity is over those that have it in all its methods. The methods share their atoms, so they can agree on a difference that is only the sample's scatter."], "members": [{"member": "In:Ga:Zn = 5:1:3, cooled at 10 K/ps", "note": "Over 5 values, with a standard error of about 15. In 2, the form lies over another that a wider search found at its site. In 3, the form is shallow in r²SCAN, and may ionise in a larger cell. In 1, the form relaxes to another structure in HSE06. In 1, the form relaxes to another structure in HSE06, and ionises.", "r²SCAN": 59.0, "LAK": 54.0, "HSE06": 49.0}, {"member": "In:Ga:Zn = 5:1:6, cooled at 10 K/ps", "note": "Over 14 values, with a standard error of about 21. In 12, the form is shallow in r²SCAN, and may ionise in a larger cell. In 2, the form is a separate and much higher structure. In 4, the form lies over another that a wider search found at its site. In 1, the form relaxes to another structure in HSE06.", "r²SCAN": 82.0, "LAK": 74.0, "HSE06": 75.0}], "agreement": {"margin": 29.0, "all methods": {"on_each_member's_sign": {"agree": 2, "disagree": 0}, "on_each_pair's_order": {"agree": 0, "disagree": 0, "too_close_to_tell": 1}}, "LAK against r²SCAN": {"on_each_member's_sign": {"agree": 2, "disagree": 0}, "on_each_pair's_order": {"agree": 0, "disagree": 0, "too_close_to_tell": 1}, "mean_difference": -6.5, "mean_absolute_difference_as_percent_of_the_mean_size": 9.2, "mean_absolute_difference_in_changes_between_members_as_percent_of_their_mean_size": null}, "HSE06 against r²SCAN": {"on_each_member's_sign": {"agree": 2, "disagree": 0}, "on_each_pair's_order": {"agree": 0, "disagree": 0, "too_close_to_tell": 1}, "mean_difference": -8.5, "mean_absolute_difference_as_percent_of_the_mean_size": 12.1, "mean_absolute_difference_in_changes_between_members_as_percent_of_their_mean_size": null}}}, {"quantity": "the mean over a film of ¹¹⁵In's isotropic coupling at the metal with the most spin at charge 0 (with one electron trapped on metals), in MHz", "methods_and_checks": ["Plane-wave PAW DFT in VASP 6.6.1, with the potentials In_d, Ga_d_GW, Zn, O and H, at 450 eV, in a periodic amorphous cell of about 72 metal atoms, made self-consistent at the one k-point (¼, ¼, ¼). Each run begins with a rough one in PBEsol, which in a charged cell gives a BRMIX warning, as it starts from neutral atoms. Every run is a single point at a structure that r²SCAN relaxed in our DFT code, in a cell that a learned potential had quenched. A defect's structure is a minimum from a search about one site. It needn't be the lowest there, nor its charge the stable one. The cell has one defect for about 100 O, and a uniform background cancels any charge. Its O are matched to the perfect film's by the least movement, which also names any vacant site, and a distance from the defect is from the nearest of that site and its H. r²SCAN and LAK are meta-GGAs, and HSE06 is a screened hybrid. A hyperfine coupling, as ESR or ENDOR sees it, is between the cell's one unpaired electron and a nucleus, with the atoms at rest, scalar relativity and no spin–orbit coupling. It has an isotropic (Fermi contact) part and a dipolar one, and its principal values include both. The core's polarisation is included for O, and left out for the metals. The nuclear g-factors are 5.586 for ¹H, −0.758 for ¹⁷O, 1.231 for ¹¹⁵In, 1.344 for ⁶⁹Ga and 0.350 for ⁶⁷Zn, from PySCF's table. An atom's spin is that within its own sphere, so the atoms' spins add up to less than one, and H's small sphere holds only about 37% of a neutral H atom's. The spread is the share of the atoms over which the spin lies, by the participation ratio of their spins' sizes. The pattern's standard deviation is that in field of all the ESR lines together, resolved splittings included, from the couplings of all the cell's In, Ga and H, taken as those isotopes, over all directions, at a g of 2 and in a much greater field. It isn't one line's width, and where one nucleus gives most of it, ESR may see separate lines. In, Ga and Zn count as bonded to O within 2.65, 2.35 and 2.5 Å, and to H within 2.45, 2.2 and 2.25, and H to O within 1.3. Such a form is almost never the stable one, and many sites have none. Of about 2,100, 99% lay over the mean of the two neighbouring charges in HSE06, and a neutral H atom by 1.7 to 3.2 eV. In eight small radicals in r²SCAN, each element's largest principal values were on average within 3% of those of PySCF with all electrons. In another, whose spin lies in a p orbital of O, r²SCAN's isotropic part there was 50% too large, and HSE06's 4%. At a Zn with spin in its d shell, the core's term that is left out can exceed the isotropic coupling. In six defects' cells in r²SCAN, four k-points moved the largest isotropic coupling by at most 3%, though in three the gap closed, so a larger cell, which wasn't tried, might not hold the electron so. LAK's and HSE06's values are at r²SCAN's structure, and would differ at their own. No second code has repeated a film. Against the largest principal values at ten nuclei, of interstitial Zn in ZnSe, H in CaF₂, muonium in MgO and the radicals ZnH, GaO and InO, HSE06's median miss was 5%, with eight within 30%, which passes our bars of 15% and three quarters. r²SCAN's was 5%, and LAK's 6%. But the only Ga and In among them, in GaO and InO, were 46 and 68% too small in HSE06, 30 and 44% in r²SCAN, and 10 and 12% in LAK. We found no measured coupling of a vacancy, or in a film. Sites with no such form, which can be most of them, give no value. Two sites that lead to one form count once, and a quantity is over those that have it in all its methods. The methods share their atoms, so they can agree on a difference that is only the sample's scatter."], "members": [{"member": "In:Ga:Zn = 5:1:3, cooled at 10 K/ps", "note": "Over 4 values, with a standard error of about 806. In 2, the form lies over another that a wider search found at its site. In 2, the form is shallow in r²SCAN, and may ionise in a larger cell. In 1, the form relaxes to another structure in HSE06. In 1, the form relaxes to another structure in HSE06, and ionises."}, {"member": "In:Ga:Zn = 5:1:6, cooled at 10 K/ps", "note": "Over 9 values, with a standard error of about 589. In 7, the form is shallow in r²SCAN, and may ionise in a larger cell. In 1, the form is a separate and much higher structure. In 2, the form lies over another that a wider search found at its site. In 1, the form relaxes to another structure in HSE06.", "r²SCAN": 3752.0, "LAK": 3953.0, "HSE06": 4018.0}]}]}